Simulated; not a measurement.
{"formula": "IrPSe", "space_group": "Pca2_1", "property": "effective masses", "method": {"name": "r²SCAN without spin–orbit coupling or phonons, as the bare bands' conductivity masses, averaged over each edge's carriers at 300 K", "program": "The DFT code and BoltzTraP2 26.3.1", "known_error": "In our tests against HSE06 with spin–orbit coupling, r²SCAN's mean masses were 8% off for the electrons of 12 semiconductors and 13% off for the holes of nine, which were mostly too light."}, "notes": ["A carrier's mass is the harmonic mean over directions.", "The distance to the next band is the least at one k-point, among the states within 0.1 eV of the edge.", "Spin–orbit coupling on its heavy atoms can change the masses markedly.", "Coordinates of k are in the reciprocal axes of the conventional cell.", "The remaining notes are on the crystal's structure and ground state.", "The gap in r²SCAN is typically 20 to 30% too narrow, by our tests."], "structure": {"cell": {"a": 5.826, "b": 5.873, "c": 5.805}, "sites": [["Ir", "4a", 0.0155, 0.2309, 0], ["P", "4a", 0.1163, 0.1258, 0.3775], ["Se", "4a", 0.1135, 0.6405, 0.1059]], "relaxed_in": "r²SCAN", "starting_structure": "a calculated one from the Open Quantum Materials Database"}, "values": {"electron_mass_mₑ": 0.65, "electron_masses_by_direction_mₑ": {"along c": 0.54, "along a": 0.63, "along b": 0.84}, "electron_density_of_states_mass_mₑ": 0.63, "effective_density_of_conduction_states_at_300_K_per_cm3": 1.3e+19, "conduction_bottom_at": "Γ", "distance_to_the_next_conduction_band_eV": 0.72, "hole_mass_mₑ": 0.77, "hole_masses_by_direction_mₑ": {"along a": 0.52, "along c": 0.96, "along b": 1.1}, "hole_density_of_states_mass_mₑ": 1.6, "effective_density_of_valence_states_at_300_K_per_cm3": 4.9e+19, "valence_top_at": "near k = (0.4, 0.5, 0)", "distance_to_the_next_valence_band_eV": 0.0}, "ground_state": {"method": "r²SCAN", "program": "dft", "energy_above_hull_meV_per_atom": 0, "magnetic_order": "none"}, "run_times": {"this_property": ["r²SCAN single point with band energies, 2 runs (12 atoms, 54 k-points): 13 s (bands at 1 k-point) and 23 s (bands at 54 k-points) on 4 vCPUs (AMD EPYC).", "r²SCAN single point with band energies, 5 runs (12 atoms, 54 k-points): from 20 s (bands at 256 k-points) to 25 s (bands at 320 k-points) on 16 vCPUs (AMD EPYC), summing to 1.9 min.", "BoltzTraP2, band interpolation and Boltzmann transport (12 atoms, 5 bands, 800 irreducible k-points): 27 s on 4 vCPUs (AMD EPYC).", "Together these used 34 vCPU-minutes."]}}